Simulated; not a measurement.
{"material": "perovskite CaZrO₃, as a (001) film at 0% biaxial strain", "wanted": "its permittivity, soft modes and gap, as a capacitor's dielectric", "series": ["perovskite CaMO₃, as a (001) film at 0% biaxial strain: M changes", "perovskite AZrO₃, as a (001) film at 0% biaxial strain: A changes", "perovskite CaZrO₃, as a (001) film under biaxial strain: the strain changes", "perovskite CaZrO₃, as a (hkl) film at 0% biaxial strain: the film's plane changes"], "method": "Plane-wave PAW DFT in VASP 6.6.1 (a patched build, r10 and r13), at 0 K and without spin, in a neutral periodic cell, Ca₄Zr₄O₁₂. It has a cutoff of 600 eV, mostly the GW potentials, a correction for Pulay stress, and 16 k-points, moved a quarter of a step off Γ. The learned potential PET-MAD searched for distortions from 34 shaken starts, in 2 orientations, and PBEsol relaxed its lowest minimum. Each functional relaxed the atoms and the lattice itself, and went on downhill wherever a vibration at Γ was unstable, alone or with a strain, whose stiffness was taken from the learned potential. So only distortions with this cell's period were tried. The film is a bulk cell with no surfaces, which can stretch and shear out of its plane. Its strain is counted from the stress-free cell's lattice in the same functional, made cubic at its own volume, and is positive in tension. Force constants are by central differences: along all 57 directions in PBEsol, and along the soft and polar ones (10 in r²SCAN+rVV10 and 12 in the LDA) in the others, with PBEsol's between the rest. Optical permittivities and Born charges are by perturbation theory, which VASP doesn't have for meta-GGAs. So each permittivity that is labelled r²SCAN+rVV10 has that functional's structure and forces, but PBEsol's optical part and Born charges on that structure. For fields of 1 MV/cm, the atoms are relaxed at fixed strain under the field's forces on their zero-field Born charges, with the symmetry that the field leaves. Gaps are on a finer mesh through Γ. A hybrid's is for the r²SCAN+rVV10 structure, as PBEsol's gap there plus the hybrid's change from it on a coarse mesh. The dielectric-dependent hybrid is PBE0 with its share of exact exchange set to 1 over PBEsol's mean optical permittivity there. In PBEsol and the LDA the force constants and the relaxations in a field have a real-space grid twice as fine as the structure's, since the force on Zr is sensitive to it.", "definitions": "Permittivities are relative and at fixed strain, for one domain with classical ions at 0 K, and have no part from moving walls, hopping defects or carriers. a, b and c are the conventional axes of the ideal perovskite structure, as this cell deforms them. Where it shears them, values along a, b and c are along the three perpendicular directions that lie nearest to them. A mean is a third of the trace. A numerical range is for every force constant being 0.1 eV/Å² stiffer or softer, and a permittivity is given as over a value where a direction that carries a dipole is too flat to resolve. The permittivity between two fields is the change in electric displacement over the change in field, each applied to the relaxed cell. An axis's soft mode is the lowest transverse vibration that gives at least a tenth of the ions' permittivity along it, or else the one that gives most. Where several give about a tenth, a slight change in the forces can change which that is. Even with no strain, a film's plane can split equal vibrations, and so their share. Vibrations within 5 per cm of each other count as one. A negative frequency is an imaginary one. A polar distortion is one that allows a polarisation which the ions on their ideal sites wouldn't, and may be only a dopant's off-centring. Shifts are from the nearest ideal sites, less the anions' mean shift. Their polarisation has no part from the electrons, and includes that of the atoms that move around a dopant or vacancy, which isn't ferroelectricity. Space groups hold within 0.012 Å, and coordinations are Hoppe's effective ones. A cell's framework is the bonds of the cations on Zr's sites, up to 1.3 times each one's mean length. The cell counts as its phase while it keeps most of the ideal framework's bonds, gains few others, and keeps roughly its shape, so it may be tilted, distorted, or rebuilt around a dopant.", "known_errors": ["Against measurements, where the first method is judged by marks that were set beforehand. In these checks alone, a cell with any polar distortion counts as having a 1/ε of 0, since none of the measured crystals is ferroelectric.", "1/ε of zirconates, hafnates, scandates and like perovskites at room temperature, in r²SCAN+rVV10, PBEsol and the LDA: 22 values are off by a mean 10%, 13% and 11%, or with signs −2.5%, −8% and −2.3% (mark 20%). That passes.", "1/ε between undoped oxides or their axes, in r²SCAN+rVV10, PBEsol and the LDA: 20 changes are off by 23%, 24% and 26% of their mean size (mark 50%); the sign is right in 20, 20 and 20 of 20 (mark 80%). That passes. Scored again afterwards, with each polar cell's own permittivity: 20 changes are off by 24%, 26% and 26% of their mean size; the sign is right in 20, 19 and 20 of 20.", "Anatase's soft mode under strain, with no measurement on strained rutile, in r²SCAN+rVV10, PBEsol and the LDA: 3 changes are off by 113%, 121% and 62% of their mean size (mark 50%); the sign is right in 3, 3 and 3 of 3 (mark 100%). That misses.", "The permittivity in a field has no check against measurements for such oxides.", "Undoped oxides' soft modes at room temperature, in r²SCAN+rVV10, PBEsol and the LDA: 11 values are off by a mean 17%, 27% and 15%, or with signs −14%, −27% and −9% (mark 15%). That misses.", "Lattice constants from rutile to RuO₂, IrO₂ and SnO₂, in r²SCAN+rVV10, PBEsol and the LDA: 6 changes are off by 10%, 17% and 16% of their mean size (mark 20%); the sign is right in 6, 6 and 6 of 6 (mark 100%). That passes.", "Undoped oxides' lattice constants at room temperature, in r²SCAN+rVV10, PBEsol and the LDA: 12 values are off by a mean 0.2%, 0.3% and 1.2%, or with signs −0.2%, −0.3% and −1.2% (mark 0.5%). That passes.", "Undoped oxides' optical permittivity, which for the first method is PBEsol's on its structure, in r²SCAN+rVV10, PBEsol and the LDA: 7 values are off by a mean 15%, 16% and 15%, or with signs 15%, 16% and 15% (mark 10%). That misses.", "Undoped oxides' gaps, mostly optical ones, in HSE06, the dielectric-dependent hybrid, r²SCAN+rVV10, PBEsol and the LDA: 18 values are off by a mean 8%, 6%, 29%, 42% and 40%, or with signs −2.6%, 3.0%, −29%, −42% and −40% (mark 10%); 11 changes are off by 38%, 20%, 38%, 48% and 43% of their mean size (mark 50%); the sign is right in 10, 11, 10, 9 and 10 of 11 (mark 80%). That passes.", "A ferroelectric cell's permittivity is that of one frozen domain. So a dopant or strain that makes it more polar can lower it here, and yet raise it at room temperature, by bringing the Curie point nearer. No such permittivity has a check against measurements.", "A finer k-mesh moved a soft mode's force constant by up to 0.1 eV/Å² in rutile, anatase and SrTiO₃, which is about 3% of a permittivity of 100, and 30% of one of 1,000. Equivalent axes can differ by as much. Four cases were repeated whole on finer meshes, which moved their gaps by under 1%.", "In the first 63 repeats in Quantum ESPRESSO, with other potentials, PBEsol's 1/ε differed by a median 3%. Soft crystals differed more: KTaO₃'s permittivity was about 330 here and 2,500 there, and BaO's 109 and 75.", "The learned potential slightly favours polar forms. Of the first 135 cells that were searched again from another seed, two ended lower, by 1 and 4 meV per formula unit. "], "static_permittivity_normal_to_the_film": {"r²SCAN+rVV10": 29.2, "PBEsol": 31.5, "LDA": 28.3}, "static_permittivity_along_a_b_c": {"r²SCAN+rVV10": [28.9, 50.5, 29.2], "PBEsol": [31.0, 58.2, 31.5], "LDA": [27.8, 53.1, 28.3]}, "mean_static_permittivity": {"r²SCAN+rVV10": 36.2, "PBEsol": 40.2, "LDA": 36.4}, "optical_permittivity_along_a_b_c": {"PBEsol on the r²SCAN+rVV10 structure": [4.71, 4.63, 4.71], "PBEsol": [4.71, 4.63, 4.71], "LDA": [4.71, 4.63, 4.71]}, "normal to the film": {"static_permittivity's_numerical_range": {"r²SCAN+rVV10": [28.7, 29.8], "PBEsol": [30.8, 32.2], "LDA": [27.8, 28.8]}, "permittivity_between_fields_of_±1_MV_per_cm": {"r²SCAN+rVV10": 29.3, "PBEsol": 31.6, "LDA": 28.2}, "polarisation_gained_in_each_field_uC_per_cm2": {"r²SCAN+rVV10": [2.5, 2.5], "PBEsol": [2.71, 2.71], "LDA": [2.41, 2.41]}, "energy_stored_in_each_field_J_per_cm3": {"r²SCAN+rVV10": [1.25, 1.25], "PBEsol": [1.35, 1.35], "LDA": [1.21, 1.21]}}, "soft_mode_along_a_b_c_per_cm": {"r²SCAN+rVV10": [125, 94, 125], "PBEsol": [174, 87, 174], "LDA": [179, 89, 179]}, "its_share_of_the_ions'_permittivity": {"PBEsol": [0.16, 0.63, 0.16], "LDA": [0.17, 0.62, 0.19]}, "the_cell's_lowest_and_highest_optical_vibration_per_cm": {"PBEsol": [87, 760]}, "gap_eV": {"r²SCAN+rVV10": 4.58, "PBEsol": 4.02, "LDA": 4.04, "HSE06": 5.68, "dielectric-dependent hybrid": 6.09}, "dielectric-dependent_hybrid's_share_of_exact_exchange": 0.214, "space_group": {"r²SCAN+rVV10": "Pnma", "PBEsol": "Pnma", "LDA": "Pnma"}, "a_b_c_A": {"r²SCAN+rVV10": [3.999, 3.999, 4.003], "PBEsol": [3.991, 3.991, 3.994], "LDA": [3.954, 3.954, 3.959]}, "angles_deg": {"r²SCAN+rVV10": [90.0, 92.0, 90.0], "PBEsol": [90.0, 92.0, 90.0], "LDA": [90.0, 92.1, 90.0]}, "volume_per_formula_unit_A3": {"r²SCAN+rVV10": 63.99, "PBEsol": 63.58, "LDA": 61.86}, "mean_polar_shift_of_Zr_along_a_b_c_A": {"r²SCAN+rVV10": [0.0, 0.0, 0.0], "PBEsol": [0.0, 0.0, 0.0], "LDA": [0.0, 0.0, 0.0]}, "mean_angle_at_the_anions_that_join_octahedra_deg": {"r²SCAN+rVV10": 144.9, "PBEsol": 144.9, "LDA": 144.0}, "as_a_film": {"normal_along_a_b_c": [0.02, 0.0, 1.0], "mean_stress_in_the_plane_GPa": {"r²SCAN+rVV10": 0.0, "PBEsol": 0.0, "LDA": 0.1}, "energy_over_the_stress-free_cell_meV_per_formula_unit": {"r²SCAN+rVV10": -0.1, "PBEsol": 0.0, "LDA": 0.1}}, "what_explains_them_in_r²SCAN+rVV10": {"by_element": {"Ca": {"mean_bond_A": 2.438, "shortest_bond_A": 2.317, "coordination": 6.3, "largest_shift_A": 0.31, "mean_PBEsol_born_charge_along_a_b_c_e": [2.45, 2.35, 2.45]}, "Zr": {"mean_bond_A": 2.098, "shortest_bond_A": 2.092, "coordination": 6.0, "largest_shift_A": 0.0, "mean_PBEsol_born_charge_along_a_b_c_e": [5.85, 5.74, 5.85]}, "O": {"largest_shift_A": 0.65, "mean_PBEsol_born_charge_along_a_b_c_e": [-2.77, -2.69, -2.77]}}, "framework's_bonds": {"ideal": 24, "lost": 0, "new": 0}, "valence_edge": {"over_the_mean_potential_at_the_oxygen_cores_eV": 121.42, "elements'_shares": {"O": 0.96}}, "conduction_edge": {"over_the_mean_potential_at_the_oxygen_cores_eV": 126.0, "elements'_shares": {"Zr": 0.86, "O": 0.08, "Ca": 0.06}}}, "changes": {"from": "perovskite CaZrO₃, stress-free", "1000 over the mean static permittivity": {"r²SCAN+rVV10": -0.3, "PBEsol": -0.2, "LDA": -0.5, "methods_agree_on_the_sign": "too close to tell"}, "the gap, in eV": {"r²SCAN+rVV10": 0.0, "PBEsol": 0.01, "LDA": 0.0, "HSE06": 0.0, "dielectric-dependent hybrid": 0.01, "methods_agree_on_the_sign": "too close to tell"}}, "r²SCAN+rVV10_structure": {"cell_A": [[3.86, 0.0, 4.0], [-4.138, 0.0, 4.0], [0.0, -7.999, 0.0]], "fractional_positions": {"Ca": "0.9863 0.9477 0.5000; 0.0137 0.0523 0.0000; 0.5139 0.4477 0.5000; 0.4861 0.5523 0.0000", "Zr": "0.0000 0.5000 0.7500; 0.0000 0.5000 0.2500; 0.5000 0.0000 0.7500; 0.5000 0.0000 0.2500", "O": "0.1087 0.5421 0.5000; 0.8913 0.4579 0.0000; 0.3036 0.3007 0.8078; 0.3913 0.0423 0.5000; 0.3036 0.3007 0.1922; 0.6087 0.9577 0.0000; 0.1965 0.8007 0.8077; 0.1965 0.8007 0.1923; 0.8035 0.1993 0.6923; 0.6964 0.6993 0.6922; 0.8035 0.1993 0.3077; 0.6964 0.6993 0.3078"}}, "run_times": ["a search with the learned potential PET-MAD, 2 runs (20 atoms): 64 to 92 s each on 16 vCPUs (AMD EPYC).", "PBEsol relaxation in VASP, 4 runs (20 atoms): 86 to 163 s each on 16 vCPUs (AMD EPYC, Intel Xeon).", "PBEsol forces on displaced atoms in VASP, 8 runs (20 atoms): 560 to 1,155 s each on 16 vCPUs (AMD EPYC, Intel Xeon).", "r²SCAN+rVV10 relaxation in VASP, 2 runs (20 atoms): 686 to 2,272 s each on 16 vCPUs (AMD EPYC).", "PBEsol permittivity and Born charges by perturbation theory in VASP, 3 runs (20 atoms): 604 to 764 s each on 16 vCPUs (AMD EPYC).", "r²SCAN+rVV10 forces on displaced atoms in VASP, 5 runs (20 atoms): 448 to 871 s each on 16 vCPUs (AMD EPYC).", "r²SCAN+rVV10 relaxation under constant forces in VASP (20 atoms): 871 s on 16 vCPUs (AMD EPYC).", "r²SCAN+rVV10 levels on a fine mesh in VASP (20 atoms): 399 s on 16 vCPUs (Intel Xeon).", "PBEsol relaxation under constant forces in VASP (20 atoms): 268 s on 16 vCPUs (AMD EPYC).", "PBEsol levels on a fine mesh in VASP, 3 runs (20 atoms): 110 to 151 s each on 16 vCPUs (AMD EPYC).", "LDA relaxation in VASP, 2 runs (20 atoms): 146 to 154 s each on 16 vCPUs (AMD EPYC).", "LDA forces on displaced atoms in VASP, 4 runs (20 atoms): 226 to 1,086 s each on 16 vCPUs (AMD EPYC).", "LDA permittivity and Born charges by perturbation theory in VASP (20 atoms): 554 s on 16 vCPUs (AMD EPYC).", "LDA relaxation under constant forces in VASP (20 atoms): 155 s on 16 vCPUs (Intel Xeon).", "LDA levels on a fine mesh in VASP (20 atoms): 157 s on 16 vCPUs (AMD EPYC).", "HSE06 single point in VASP, 2 runs (20 atoms): 347 to 498 s each on 32 vCPUs (AMD EPYC).", "dielectric-dependent hybrid single point in VASP (20 atoms): 304 s on 32 vCPUs (Intel Xeon)."]}